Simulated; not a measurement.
{"formula": "Ba2CuTi2F14", "space_group": "C2/c", "property": "magnetic ground state among collinear orders", "method": {"name": "r²SCAN+U (U = 3 eV on Cu and 1.4 eV on Ti)", "program": "dft", "known_error": "It can choose the wrong order, or give one to a crystal that really has none, and on three antiferromagnets of divalent Cu in our tests, r²SCAN with a U made the strongest coupling 1.3 to 1.9 times the measured one. Its competing phases and elements may have used any of our builds. Put on one zero, their energies agreed within 0.13 meV per atom in nine of ten, but about one magnetic run in fifty ended in another state."}, "notes": ["The moments are spins alone, and a site's is that within a sphere whose radius is about 0.4 of its atom's shortest bond.", "A label such as F2 counts that element's sites, in the structure's order.", "This is the lowest state found from 11 collinear starts.", "In our tests on five chlorides and bromides, the gap in r²SCAN with a U was up to 1.5 eV too narrow. We have tested no fluoride, whose gap may be several eV too narrow."], "caution": "Some of these results are doubtful; see the notes after them.", "values": {"magnetic_order": "ferromagnetic", "kind_of_order_is_decided_in_this_method": false, "net_moment_μB_per_formula_unit": 1.0, "magnetisation_T": 0.042, "site_moments_μB": {"Cu": 0.78, "F2": 0.05}}, "structure": {"cell": {"a": 14.078, "b": 5.205, "c": 15.078, "beta": 92.63}, "sites": [["Ba", "8f", 0.1841, 0.4527, 0.1165], ["Cu", "4a", 0, 0, 0], ["Ti", "8f", 0.118, 0.4897, 0.3706], ["F", "8f", -0.0053, 0.4467, 0.8387], ["F", "8f", 0.0702, 0.0603, 0.103], ["F", "8f", 0.077, 0.3262, 0.4773], ["F", "8f", 0.1377, 0.1996, 0.307], ["F", "8f", 0.1277, 0.202, 0.94], ["F", "8f", 0.1778, 0.3269, 0.7817], ["F", "8f", 0.2416, 0.4361, 0.4277]], "relaxed_in": "r²SCAN+U (U = 3 eV on Cu and 1.4 eV on Ti)", "starting_structure": "a calculated one from the Materials Project"}, "ground_state": {"method": "r²SCAN+U", "program": "dft", "energy_above_hull_meV_per_atom": 56}, "notes_on_the_results": {"notes": ["The lowest orders that were compared lie within 1 meV per magnetic atom of each other, so in this method the crystal would order only below about 10 K, if at all, unless other pairs of spins couple more strongly.", "The magnetic order is undecided, since the lowest states are too close to rank with confidence. One of them has opposed spins and no net moment, and the values are for another.", "The electrons with a U may settle in several states, and this is the lowest that a search found in this cell."]}}